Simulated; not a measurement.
{"formula": "Tl2Tb2HfS6", "space_group": "C2/m", "property": "band gap", "method": {"name": "HSE06, without phonons or spin–orbit coupling, but for the values that name the coupling", "program": "our DFT code", "known_error": "In our tests on six semiconductors with 4f electrons in the core, HSE06's gap was narrower than the measured one, mostly an edge of absorption, by 0.35 eV on average and by up to 0.6."}, "notes": ["HSE06's band edges were sought on its k-mesh, at points where the ground state's bands lie at or near their edges, and where its own levels pointed to a narrower gap. So a place that symmetry doesn't fix is usually taken from those bands, and is only rough.", "Real 4f levels can lie within the gap, and absorb light below it.", "Coordinates of k are in the reciprocal axes of the conventional cell.", "The remaining notes are on the crystal's structure and ground state.", "Tb is calculated as trivalent, with its 4f electrons held in the core, so their moment and levels are left out. Its PAW file is pslibrary's, regenerated with an added f projector that was set by agreement with VASP.", "The ground state's values with spin–orbit coupling are our DFT code's without it, plus the changes that VASP finds in r²SCAN, since our DFT code can't add it with our PAW files that hold 4f electrons in the core."], "structure": {"cell": {"a": 6.749, "b": 11.639, "c": 7.815, "beta": 107.19}, "sites": [["Tl", "4g", 0, 0.1702, 0], ["Tb", "4h", 0, 0.3332, 0.5], ["Hf", "2c", 0, 0, 0.5], ["S", "4i", 0.2444, 0, 0.3029], ["S", "8j", 0.2242, 0.1565, 0.6953]], "relaxed_in": "r²SCAN+rVV10", "starting_structure": "a calculated one from the Alexandria database"}, "values": {"band_gap_eV": 2.17, "gap_type": "indirect", "valence_top_at": "zone-boundary point k = (0, 0, 0.5)", "conduction_bottom_at": "zone-boundary point k = (0, 1, 0)", "least_direct_gap_eV": 2.89, "least_direct_gap_at": "near k = (0.33, 1, −0.13)", "band_gap_with_spin_orbit_eV": 2.14, "least_direct_gap_with_spin_orbit_eV": 2.83}, "ground_state": {"method": "r²SCAN+rVV10", "program": "our DFT code", "energy_above_hull_meV_per_atom": 20, "band_gap_eV": 1.72, "band_gap_with_spin_orbit_eV": 1.7, "magnetic_order_without_4f_moments": "none"}, "notes_on_the_results": {"notes": ["The gap with spin–orbit coupling is HSE06's, less the 0.03 eV that the coupling takes from the gap in VASP's r²SCAN on this structure. That is only an estimate. The least direct gap with it is estimated in the same way. The coupling can't be added in our DFT code, since our PAW files with 4f electrons in the core are only scalar-relativistic."]}, "run_times": {"this_property": ["Our DFT code, HSE06 single point with band energies (11 atoms, 36 k-points, bands at 7 k-points): 2.5 min on 16 vCPUs (Intel Xeon)."]}}